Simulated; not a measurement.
{"material": "amorphous PrScO₃ on GaN", "family": "amorphous insulators on GaN and silicon carbide", "design": {"channel": "GaN", "host": "Sc", "guest": "Pr", "share": 0.5, "nitrogen": 0}, "what": "one periodic stack of amorphous PrScO₃ and GaN(0001), with two interfaces", "formula": "Ga120Pr21Sc21H18N120O72", "method": "Quenched from the melt with the learned potential PET-MAD, and partly relaxed in r²SCAN (our DFT code) with the channel's inner planes held. The barriers use this stack's line-up, HSE06 edges for the channel, and dielectric-dependent PBE0 edges for the vibrating glass. The channel is two mirrored halves, whose backs are capped with hydrogen and face each other across a gap.", "check_against_measurements": {"summary": "Barriers for holes were compared with 18 photoemission values from three groups, mostly of simple oxides on GaN. A change of insulator within one group's values was 0.63 eV off, against 1.03 eV for predicting no change, but among the metal oxides alone it was hardly better than predicting no change. Barriers for electrons failed the same check (1.6 eV off, no better than no change), and oxynitrides, the interface's own dipole and the other properties are unchecked.", "properties": {"barrier for holes": {"bar": "missed, with an error in a change of 0.63 eV, where 0.5 was allowed and predicting no change gives 1.03", "least_change_taken_as_resolved": "0.65 eV"}}, "failed": {"barrier for electrons": "an error in a change of 1.63 eV, against a bar of 0.50 and 1.60 for predicting no change"}}, "known_limit": "Against 12 measured cases on GaN and SiC, ten of this method's conduction edges were within about 0.8 eV, as often high as low. MgO's was about 3 eV too low, and that of an oxide of Al and Ti 1.5 eV too high. So a change in the barrier for electrons between insulators was no better than predicting none. Where our DFT code holds a lanthanide's 4f shell in the core, it uses pslibrary's PAW files with an added f projector. That projector was set by agreement with VASP, so a repeat in VASP isn't wholly independent.", "caveats": ["The learned potential treated Pr as La. DFT has Pr with its 4f shell in the core, so the edges leave out any 4f levels.", "By our own rule, a cell is partly crystallised if its cations' strongest Bragg peak is over half a perfect crystal's. Glassy ones have 0.15 to 0.4 of it, and some lie between.", "The hybrid's gaps of these glasses can miss those of real films by about 2 eV either way. Silica's is 9.9 eV against a measured 8.9 (Afanas'ev and Stesmans, 2000), and MgO's barriers on GaN are 2.3 eV for holes and 0.1 for electrons, against a measured 1.2 and 2.8 (Supardan and colleagues, 2019)."], "quench_ps": 13.8, "partly_crystallised": false, "strongest_bragg_peak_of_the_cations": 0.393, "barriers_ev": {"electrons": 1.338, "holes": 0.848}, "r2scan_gap_at_one_k_point_ev": 2.302, "largest_force_left_ev_angstrom": 0.372, "structure_from_learned_potential": {"lattice_angstrom": [[9.567, 5.524, 0.0], [-9.567, 5.524, 0.0], [0.0, 0.0, 46.463]], "sites_fractional": [["Ga", 0.9966, 0.4946, 0.6049], ["Ga", 0.1797, 0.8277, 0.6053], ["Ga", 0.0028, 0.9939, 0.6049], ["Ga", 0.1641, 0.3319, 0.6018], ["Ga", 0.3315, 0.6548, 0.606], ["Ga", 0.3287, 0.1623, 0.6024], ["Ga", 0.5009, 0.4891, 0.6038], ["Ga", 0.6641, 0.8231, 0.6053], ["Ga", 0.4973, 0.9974, 0.5957], ["Ga", 0.6681, 0.3311, 0.6029], ["Ga", 0.8358, 0.6618, 0.6044], ["Ga", 0.8242, 0.152, 0.6049], ["N", 0.1674, 0.6565, 0.5907], ["N", 0.3318, 0.9986, 0.5883], ["N", 0.1626, 0.1624, 0.5895], ["N", 0.3367, 0.4953, 0.5895], ["N", 0.4981, 0.8281, 0.5915], ["N", 0.4991, 0.3245, 0.5891], ["N", 0.6671, 0.6599, 0.5904], ["N", 0.8324, 0.9888, 0.591], ["N", 0.6658, 0.1637, 0.589], ["N", 0.8334, 0.4963, 0.5896], ["N", 0.0083, 0.8288, 0.5918], ["N", 0.99, 0.3242, 0.5908], ["Ga", 0.1667, 0.6651, 0.5486], ["Ga", 0.3312, 0.9998, 0.5465], ["Ga", 0.1656, 0.1659, 0.5477], ["Ga", 0.3342, 0.4997, 0.5479], ["Ga", 0.4997, 0.8302, 0.5477], ["Ga", 0.5, 0.3326, 0.5476], ["Ga", 0.6669, 0.6655, 0.5484], ["Ga", 0.8336, 0.9985, 0.5486], ["Ga", 0.6686, 0.1684, 0.5468], ["Ga", 0.834, 0.5002, 0.5479], ["Ga", 0.0013, 0.8328, 0.5489], ["Ga", 0.9982, 0.3325, 0.5484], ["N", 0.0, 0.5, 0.5342], ["N", 0.1667, 0.8333, 0.5342], ["N", 0.0, 0.0, 0.5342], ["N", 0.1667, 0.3333, 0.5342], ["N", 0.3333, 0.6667, 0.5342], ["N", 0.3333, 0.1667, 0.5342], ["N", 0.5, 0.5, 0.5342], ["N", 0.6667, 0.8333, 0.5342], ["N", 0.5, 0.0, 0.5342], ["N", 0.6667, 0.3333, 0.5342], ["N", 0.8333, 0.6667, 0.5342], ["N", 0.8333, 0.1667, 0.5342], ["Ga", 0.0, 0.5, 0.4921], ["Ga", 0.1667, 0.8333, 0.4921], ["Ga", 0.0, 0.0, 0.4921], ["Ga", 0.1667, 0.3333, 0.4921], ["Ga", 0.3333, 0.6667, 0.4921], ["Ga", 0.3333, 0.1667, 0.4921], ["Ga", 0.5, 0.5, 0.4921], ["Ga", 0.6667, 0.8333, 0.4921], ["Ga", 0.5, 0.0, 0.4921], ["Ga", 0.6667, 0.3333, 0.4921], ["Ga", 0.8333, 0.6667, 0.4921], ["Ga", 0.8333, 0.1667, 0.4921], ["N", 0.1667, 0.6667, 0.4783], ["N", 0.3333, 1.0, 0.4783], ["N", 0.1667, 0.1667, 0.4783], ["N", 0.3333, 0.5, 0.4783], ["N", 0.5, 0.8333, 0.4783], ["N", 0.5, 0.3333, 0.4783], ["N", 0.6667, 0.6667, 0.4783], ["N", 0.8333, 1.0, 0.4783], ["N", 0.6667, 0.1667, 0.4783], ["N", 0.8333, 0.5, 0.4783], ["N", 0.0, 0.8333, 0.4783], ["N", 1.0, 0.3333, 0.4783], ["Ga", 0.1667, 0.6667, 0.4362], ["Ga", 0.3333, 1.0, 0.4362], ["Ga", 0.1667, 0.1667, 0.4362], ["Ga", 0.3333, 0.5, 0.4362], ["Ga", 0.5, 0.8333, 0.4362], ["Ga", 0.5, 0.3333, 0.4362], ["Ga", 0.6667, 0.6667, 0.4362], ["Ga", 0.8333, 1.0, 0.4362], ["Ga", 0.6667, 0.1667, 0.4362], ["Ga", 0.8333, 0.5, 0.4362], ["Ga", 0.0, 0.8333, 0.4362], ["Ga", 1.0, 0.3333, 0.4362], ["N", 0.0, 0.5, 0.4224], ["N", 0.1667, 0.8333, 0.4224], ["N", 0.0, 0.0, 0.4224], ["N", 0.1667, 0.3333, 0.4224], ["N", 0.3333, 0.6667, 0.4224], ["N", 0.3333, 0.1667, 0.4224], ["N", 0.5, 0.5, 0.4224], ["N", 0.6667, 0.8333, 0.4224], ["N", 0.5, 0.0, 0.4224], ["N", 0.6667, 0.3333, 0.4224], ["N", 0.8333, 0.6667, 0.4224], ["N", 0.8333, 0.1667, 0.4224], ["Ga", 0.0, 0.5, 0.3803], ["Ga", 0.1667, 0.8333, 0.3803], ["Ga", 0.0, 0.0, 0.3803], ["Ga", 0.1667, 0.3333, 0.3803], ["Ga", 0.3333, 0.6667, 0.3803], ["Ga", 0.3333, 0.1667, 0.3803], ["Ga", 0.5, 0.5, 0.3803], ["Ga", 0.6667, 0.8333, 0.3803], ["Ga", 0.5, 0.0, 0.3803], ["Ga", 0.6667, 0.3333, 0.3803], ["Ga", 0.8333, 0.6667, 0.3803], ["Ga", 0.8333, 0.1667, 0.3803], ["N", 0.1667, 0.6667, 0.3665], ["N", 0.3333, 1.0, 0.3665], ["N", 0.1667, 0.1667, 0.3665], ["N", 0.3333, 0.5, 0.3665], ["N", 0.5, 0.8333, 0.3665], ["N", 0.5, 0.3333, 0.3665], ["N", 0.6667, 0.6667, 0.3665], ["N", 0.8333, 1.0, 0.3665], ["N", 0.6667, 0.1667, 0.3665], ["N", 0.8333, 0.5, 0.3665], ["N", 0.0, 0.8333, 0.3665], ["N", 1.0, 0.3333, 0.3665], ["H", 0.3333, 1.0, 0.3446], ["H", 0.1667, 0.1667, 0.3446], ["H", 0.3333, 0.5, 0.3446], ["H", 0.5, 0.8333, 0.3446], ["H", 0.6667, 0.6667, 0.3446], ["H", 0.6667, 0.1667, 0.3446], ["H", 0.8333, 0.5, 0.3446], ["H", 0.0, 0.8333, 0.3446], ["H", 1.0, 0.3333, 0.3446], ["Ga", 0.0071, 0.5043, 0.9987], ["Ga", 0.1722, 0.8444, 0.9992], ["Ga", 0.0023, 0.0041, 0.9984], ["Ga", 0.1691, 0.3339, 0.9981], ["Ga", 0.3346, 0.6684, 0.009], ["Ga", 0.34, 0.1718, 0.0024], ["Ga", 0.5052, 0.5047, 0.9988], ["Ga", 0.6749, 0.837, 0.9985], ["Ga", 0.5036, 0.009, 0.0015], ["Ga", 0.672, 0.342, 0.0008], ["Ga", 0.8385, 0.6719, 0.9991], ["Ga", 0.8373, 0.1707, 0.0003], ["N", 0.1694, 0.6738, 0.0136], ["N", 0.3377, 0.0043, 0.0154], ["N", 0.1693, 0.1696, 0.0134], ["N", 0.3355, 0.5009, 0.0137], ["N", 0.5044, 0.8376, 0.0127], ["N", 0.5062, 0.3417, 0.0147], ["N", 0.6701, 0.67, 0.0131], ["N", 0.8354, 0.0031, 0.0138], ["N", 0.6712, 0.1729, 0.0142], ["N", 0.8421, 0.5069, 0.0137], ["N", 0.0032, 0.8383, 0.0134], ["N", 0.0062, 0.338, 0.013], ["Ga", 0.1641, 0.6675, 0.0566], ["Ga", 0.3334, 0.0002, 0.0566], ["Ga", 0.1661, 0.1664, 0.0555], ["Ga", 0.3335, 0.497, 0.0566], ["Ga", 0.5034, 0.8362, 0.0566], ["Ga", 0.5013, 0.3347, 0.0563], ["Ga", 0.6674, 0.6669, 0.0553], ["Ga", 0.8342, 0.0005, 0.0556], ["Ga", 0.668, 0.1683, 0.0561], ["Ga", 0.8346, 0.5013, 0.0556], ["Ga", 1.0, 0.8342, 0.0554], ["Ga", 0.001, 0.334, 0.0554], ["N", 0.0, 0.5, 0.0697], ["N", 0.1667, 0.8333, 0.0697], ["N", 0.0, 0.0, 0.0697], ["N", 0.1667, 0.3333, 0.0697], ["N", 0.3333, 0.6667, 0.0697], ["N", 0.3333, 0.1667, 0.0697], ["N", 0.5, 0.5, 0.0697], ["N", 0.6667, 0.8333, 0.0697], ["N", 0.5, 0.0, 0.0697], ["N", 0.6667, 0.3333, 0.0697], ["N", 0.8333, 0.6667, 0.0697], ["N", 0.8333, 0.1667, 0.0697], ["Ga", 0.0, 0.5, 0.1118], ["Ga", 0.1667, 0.8333, 0.1118], ["Ga", 0.0, 0.0, 0.1118], ["Ga", 0.1667, 0.3333, 0.1118], ["Ga", 0.3333, 0.6667, 0.1118], ["Ga", 0.3333, 0.1667, 0.1118], ["Ga", 0.5, 0.5, 0.1118], ["Ga", 0.6667, 0.8333, 0.1118], ["Ga", 0.5, 0.0, 0.1118], ["Ga", 0.6667, 0.3333, 0.1118], ["Ga", 0.8333, 0.6667, 0.1118], ["Ga", 0.8333, 0.1667, 0.1118], ["N", 0.1667, 0.6667, 0.1256], ["N", 0.3333, 1.0, 0.1256], ["N", 0.1667, 0.1667, 0.1256], ["N", 0.3333, 0.5, 0.1256], ["N", 0.5, 0.8333, 0.1256], ["N", 0.5, 0.3333, 0.1256], ["N", 0.6667, 0.6667, 0.1256], ["N", 0.8333, 1.0, 0.1256], ["N", 0.6667, 0.1667, 0.1256], ["N", 0.8333, 0.5, 0.1256], ["N", 0.0, 0.8333, 0.1256], ["N", 1.0, 0.3333, 0.1256], ["Ga", 0.1667, 0.6667, 0.1677], ["Ga", 0.3333, 1.0, 0.1677], ["Ga", 0.1667, 0.1667, 0.1677], ["Ga", 0.3333, 0.5, 0.1677], ["Ga", 0.5, 0.8333, 0.1677], ["Ga", 0.5, 0.3333, 0.1677], ["Ga", 0.6667, 0.6667, 0.1677], ["Ga", 0.8333, 1.0, 0.1677], ["Ga", 0.6667, 0.1667, 0.1677], ["Ga", 0.8333, 0.5, 0.1677], ["Ga", 0.0, 0.8333, 0.1677], ["Ga", 1.0, 0.3333, 0.1677], ["N", 0.0, 0.5, 0.1815], ["N", 0.1667, 0.8333, 0.1815], ["N", 0.0, 0.0, 0.1815], ["N", 0.1667, 0.3333, 0.1815], ["N", 0.3333, 0.6667, 0.1815], ["N", 0.3333, 0.1667, 0.1815], ["N", 0.5, 0.5, 0.1815], ["N", 0.6667, 0.8333, 0.1815], ["N", 0.5, 0.0, 0.1815], ["N", 0.6667, 0.3333, 0.1815], ["N", 0.8333, 0.6667, 0.1815], ["N", 0.8333, 0.1667, 0.1815], ["Ga", 0.0, 0.5, 0.2236], ["Ga", 0.1667, 0.8333, 0.2236], ["Ga", 0.0, 0.0, 0.2236], ["Ga", 0.1667, 0.3333, 0.2236], ["Ga", 0.3333, 0.6667, 0.2236], ["Ga", 0.3333, 0.1667, 0.2236], ["Ga", 0.5, 0.5, 0.2236], ["Ga", 0.6667, 0.8333, 0.2236], ["Ga", 0.5, 0.0, 0.2236], ["Ga", 0.6667, 0.3333, 0.2236], ["Ga", 0.8333, 0.6667, 0.2236], ["Ga", 0.8333, 0.1667, 0.2236], ["N", 0.1667, 0.6667, 0.2374], ["N", 0.3333, 1.0, 0.2374], ["N", 0.1667, 0.1667, 0.2374], ["N", 0.3333, 0.5, 0.2374], ["N", 0.5, 0.8333, 0.2374], ["N", 0.5, 0.3333, 0.2374], ["N", 0.6667, 0.6667, 0.2374], ["N", 0.8333, 1.0, 0.2374], ["N", 0.6667, 0.1667, 0.2374], ["N", 0.8333, 0.5, 0.2374], ["N", 0.0, 0.8333, 0.2374], ["N", 1.0, 0.3333, 0.2374], ["H", 0.3333, 1.0, 0.2593], ["H", 0.1667, 0.1667, 0.2593], ["H", 0.3333, 0.5, 0.2593], ["H", 0.5, 0.8333, 0.2593], ["H", 0.6667, 0.6667, 0.2593], ["H", 0.6667, 0.1667, 0.2593], ["H", 0.8333, 0.5, 0.2593], ["H", 0.0, 0.8333, 0.2593], ["H", 1.0, 0.3333, 0.2593], ["O", 0.8296, 0.3406, 0.6939], ["O", 0.4911, 0.5019, 0.9591], ["O", 0.1522, 0.8594, 0.7285], ["O", 0.4677, 0.0738, 0.6822], ["O", 0.8296, 0.9734, 0.7753], ["Pr", 0.4896, 0.8717, 0.6678], ["O", 0.8362, 0.3264, 0.8042], ["Sc", 0.7181, 0.402, 0.8198], ["O", 0.5301, 0.7699, 0.7639], ["O", 0.6625, 0.0144, 0.9127], ["O", 0.0147, 0.9963, 0.6454], ["O", 0.4464, 0.9202, 0.8413], ["O", 0.325, 0.7194, 0.6986], ["Sc", 0.2397, 0.9783, 0.7635], ["O", 0.9064, 0.924, 0.719], ["O", 0.8946, 0.637, 0.9056], ["Sc", 0.707, 0.8602, 0.7384], ["Sc", 0.4934, 0.2604, 0.6634], ["Sc", 0.838, 0.0214, 0.9344], ["O", 0.4518, 0.4418, 0.7499], ["O", 0.6899, 0.9992, 0.7059], ["O", 0.1883, 0.5113, 0.8749], ["O", 0.5247, 0.1727, 0.9074], ["Sc", 0.082, 0.7301, 0.8091], ["O", 0.2803, 0.094, 0.8129], ["Sc", 0.827, 0.4908, 0.6677], ["O", 0.5002, 0.7197, 0.8951], ["Sc", 0.3432, 0.3203, 0.9406], ["Pr", 0.2745, 0.753, 0.8701], ["O", 0.5859, 0.0359, 0.79], ["Pr", 0.37, 0.202, 0.8736], ["O", 0.8341, 0.2155, 0.7524], ["O", 0.8388, 0.6564, 0.6441], ["O", 0.5603, 0.4581, 0.8146], ["O", 0.2563, 0.3228, 0.8409], ["O", 0.8419, 0.6674, 0.9593], ["Sc", 0.4434, 0.0571, 0.8151], ["Pr", 0.0161, 0.1745, 0.7383], ["O", 0.5045, 0.4501, 0.6429], ["O", 0.2711, 0.8483, 0.6402], ["O", 0.0346, 0.8495, 0.7802], ["Sc", 0.8163, 0.1643, 0.6793], ["O", 0.534, 0.7305, 0.8267], ["Pr", 0.3617, 0.5925, 0.7342], ["Sc", 0.7953, 0.1289, 0.7939], ["O", 0.7479, 0.7018, 0.7532], ["O", 0.82, 0.4356, 0.8574], ["O", 0.5966, 0.6845, 0.7034], ["O", 0.4234, 0.1437, 0.7501], ["Sc", 0.949, 0.7896, 0.7376], ["O", 0.8696, 0.8535, 0.837], ["O", 0.6744, 0.3324, 0.6429], ["Pr", 0.9534, 0.4521, 0.7621], ["Sc", 0.3613, 0.2619, 0.7261], ["Pr", 0.6607, 0.6282, 0.9218], ["O", 0.8243, 0.8604, 0.9086], ["O", 0.5072, 0.0195, 0.9614], ["Sc", 0.8703, 0.6398, 0.8621], ["O", 0.0479, 0.2471, 0.7936], ["O", 0.1188, 0.5706, 0.8042], ["O", 0.3493, 0.632, 0.6452], ["Pr", 0.7126, 0.2001, 0.8742], ["O", 0.1882, 0.3386, 0.9582], ["O", 0.1955, 0.1498, 0.7581], ["O", 0.3107, 0.1515, 0.6421], ["O", 0.8336, 0.1724, 0.9606], ["O", 0.426, 0.3995, 0.9011], ["O", 0.0858, 0.764, 0.8512], ["O", 0.1186, 0.4359, 0.7339], ["O", 0.2296, 0.1358, 0.6967], ["Pr", 0.1378, 0.4821, 0.6779], ["O", 0.3155, 0.863, 0.9116], ["Pr", 0.0313, 0.8709, 0.9268], ["Sc", 0.6586, 0.524, 0.7294], ["O", 0.6797, 0.6275, 0.8693], ["Pr", 0.4331, 0.5377, 0.8606], ["Pr", 0.048, 0.3739, 0.8343], ["O", 0.5581, 0.2209, 0.841], ["Sc", 0.4677, 0.8287, 0.7991], ["O", 0.0315, 0.5202, 0.959], ["Pr", 0.723, 0.8887, 0.8672], ["Pr", 0.0608, 0.3721, 0.9205], ["Sc", 0.8662, 0.5092, 0.9403], ["Pr", 0.0256, 0.0307, 0.8098], ["O", 0.7298, 0.4186, 0.7519], ["O", 0.0085, 0.2107, 0.6877], ["O", 0.6678, 0.8349, 0.9587], ["Sc", 0.6759, 0.1873, 0.9402], ["O", 0.8301, 0.1097, 0.8383], ["O", 0.1579, 0.3417, 0.6407], ["O", 0.6318, 0.7809, 0.6446], ["O", 0.2376, 0.0964, 0.9119], ["O", 0.7526, 0.0885, 0.6411], ["Sc", 0.1512, 0.1875, 0.6629], ["Pr", 0.6298, 0.1889, 0.73], ["Pr", 0.8204, 0.8168, 0.6726], ["O", 0.984, 0.002, 0.9592], ["O", 0.2968, 0.8645, 0.7905], ["Pr", 0.7079, 0.6948, 0.8021], ["O", 0.832, 0.3416, 0.9147], ["O", 0.6946, 0.3572, 0.9613], ["Sc", 0.4702, 0.5699, 0.6675], ["O", 0.5498, 0.3507, 0.7025], ["O", 0.1929, 0.8795, 0.9608], ["O", 0.8634, 0.6074, 0.8132], ["O", 0.9513, 0.1632, 0.903], ["O", 0.3211, 0.4321, 0.6936], ["Pr", 0.4706, 0.8123, 0.9361], ["Sc", 0.3578, 0.0387, 0.9359], ["Pr", 0.3418, 0.3186, 0.795], ["O", 0.3704, 0.1881, 0.9636], ["O", 0.9887, 0.5062, 0.6449], ["O", 0.8509, 0.636, 0.7041], ["Pr", 0.2223, 0.932, 0.681]]}, "structure_after_r2scan": {"lattice_angstrom": [[9.567, 5.524, 0.0], [-9.567, 5.524, 0.0], [0.0, 0.0, 46.463]], "sites_fractional": [["Ga", 0.9951, 0.4969, 0.6056], ["Ga", 0.1818, 0.8343, 0.602], ["Ga", 0.9998, 0.995, 0.6048], ["Ga", 0.1621, 0.3332, 0.6029], ["Ga", 0.3338, 0.6594, 0.6067], ["Ga", 0.3275, 0.1631, 0.6023], ["Ga", 0.4987, 0.4889, 0.6043], ["Ga", 0.6604, 0.8227, 0.6044], ["Ga", 0.4799, 0.9878, 0.6035], ["Ga", 0.6645, 0.3285, 0.6048], ["Ga", 0.8329, 0.6619, 0.6047], ["Ga", 0.8173, 0.1506, 0.6066], ["N", 0.1677, 0.6603, 0.5915], ["N", 0.3286, 0.0021, 0.5867], ["N", 0.1605, 0.1641, 0.5899], ["N", 0.3345, 0.4963, 0.5901], ["N", 0.4963, 0.8279, 0.5908], ["N", 0.4986, 0.3261, 0.5896], ["N", 0.6649, 0.6592, 0.5904], ["N", 0.8299, 0.9909, 0.5914], ["N", 0.6553, 0.1567, 0.5914], ["N", 0.8303, 0.4952, 0.5904], ["N", 0.0058, 0.8294, 0.5918], ["N", 0.9874, 0.325, 0.5918], ["Ga", 0.167, 0.6649, 0.5485], ["Ga", 0.3335, 0.001, 0.5462], ["Ga", 0.1657, 0.1664, 0.548], ["Ga", 0.3342, 0.5002, 0.5484], ["Ga", 0.4995, 0.8324, 0.5485], ["Ga", 0.5004, 0.3328, 0.548], ["Ga", 0.6664, 0.6655, 0.5484], ["Ga", 0.8329, 0.9991, 0.5489], ["Ga", 0.6651, 0.1655, 0.5489], ["Ga", 0.8328, 0.4993, 0.5485], ["Ga", 0.0009, 0.8331, 0.5487], ["Ga", 0.9973, 0.3319, 0.549], ["N", 0.0, 0.5, 0.5342], ["N", 0.1667, 0.8333, 0.5342], ["N", 0.0, 0.0, 0.5342], ["N", 0.1667, 0.3333, 0.5342], ["N", 0.3333, 0.6667, 0.5342], ["N", 0.3333, 0.1667, 0.5342], ["N", 0.5, 0.5, 0.5342], ["N", 0.6667, 0.8333, 0.5342], ["N", 0.5, 0.0, 0.5342], ["N", 0.6667, 0.3333, 0.5342], ["N", 0.8333, 0.6667, 0.5342], ["N", 0.8333, 0.1667, 0.5342], ["Ga", 0.0, 0.5, 0.4921], ["Ga", 0.1667, 0.8333, 0.4921], ["Ga", 0.0, 0.0, 0.4921], ["Ga", 0.1667, 0.3333, 0.4921], ["Ga", 0.3333, 0.6667, 0.4921], ["Ga", 0.3333, 0.1667, 0.4921], ["Ga", 0.5, 0.5, 0.4921], ["Ga", 0.6667, 0.8333, 0.4921], ["Ga", 0.5, 0.0, 0.4921], ["Ga", 0.6667, 0.3333, 0.4921], ["Ga", 0.8333, 0.6667, 0.4921], ["Ga", 0.8333, 0.1667, 0.4921], ["N", 0.1667, 0.6667, 0.4783], ["N", 0.3333, 1.0, 0.4783], ["N", 0.1667, 0.1667, 0.4783], ["N", 0.3333, 0.5, 0.4783], ["N", 0.5, 0.8333, 0.4783], ["N", 0.5, 0.3333, 0.4783], ["N", 0.6667, 0.6667, 0.4783], ["N", 0.8333, 1.0, 0.4783], ["N", 0.6667, 0.1667, 0.4783], ["N", 0.8333, 0.5, 0.4783], ["N", 0.0, 0.8333, 0.4783], ["N", 1.0, 0.3333, 0.4783], ["Ga", 0.1667, 0.6667, 0.4362], ["Ga", 0.3333, 1.0, 0.4362], ["Ga", 0.1667, 0.1667, 0.4362], ["Ga", 0.3333, 0.5, 0.4362], ["Ga", 0.5, 0.8333, 0.4362], ["Ga", 0.5, 0.3333, 0.4362], ["Ga", 0.6667, 0.6667, 0.4362], ["Ga", 0.8333, 1.0, 0.4362], ["Ga", 0.6667, 0.1667, 0.4362], ["Ga", 0.8333, 0.5, 0.4362], ["Ga", 0.0, 0.8333, 0.4362], ["Ga", 1.0, 0.3333, 0.4362], ["N", 0.0, 0.5, 0.4224], ["N", 0.1667, 0.8333, 0.4224], ["N", 0.0, 0.0, 0.4224], ["N", 0.1667, 0.3333, 0.4224], ["N", 0.3333, 0.6667, 0.4224], ["N", 0.3333, 0.1667, 0.4224], ["N", 0.5, 0.5, 0.4224], ["N", 0.6667, 0.8333, 0.4224], ["N", 0.5, 0.0, 0.4224], ["N", 0.6667, 0.3333, 0.4224], ["N", 0.8333, 0.6667, 0.4224], ["N", 0.8333, 0.1667, 0.4224], ["Ga", 0.0, 0.5, 0.3803], ["Ga", 0.1667, 0.8333, 0.3803], ["Ga", 0.0, 0.0, 0.3803], ["Ga", 0.1667, 0.3333, 0.3803], ["Ga", 0.3333, 0.6667, 0.3803], ["Ga", 0.3333, 0.1667, 0.3803], ["Ga", 0.5, 0.5, 0.3803], ["Ga", 0.6667, 0.8333, 0.3803], ["Ga", 0.5, 0.0, 0.3803], ["Ga", 0.6667, 0.3333, 0.3803], ["Ga", 0.8333, 0.6667, 0.3803], ["Ga", 0.8333, 0.1667, 0.3803], ["N", 0.1667, 0.6667, 0.3665], ["N", 0.3333, 1.0, 0.3665], ["N", 0.1667, 0.1667, 0.3665], ["N", 0.3333, 0.5, 0.3665], ["N", 0.5, 0.8333, 0.3665], ["N", 0.5, 0.3333, 0.3665], ["N", 0.6667, 0.6667, 0.3665], ["N", 0.8333, 1.0, 0.3665], ["N", 0.6667, 0.1667, 0.3665], ["N", 0.8333, 0.5, 0.3665], ["N", 0.0, 0.8333, 0.3665], ["N", 1.0, 0.3333, 0.3665], ["H", 0.3333, 1.0, 0.3446], ["H", 0.1667, 0.1667, 0.3446], ["H", 0.3333, 0.5, 0.3446], ["H", 0.5, 0.8333, 0.3446], ["H", 0.6667, 0.6667, 0.3446], ["H", 0.6667, 0.1667, 0.3446], ["H", 0.8333, 0.5, 0.3446], ["H", 0.0, 0.8333, 0.3446], ["H", 1.0, 0.3333, 0.3446], ["Ga", 0.0047, 0.5045, 0.9981], ["Ga", 0.1713, 0.8458, 0.9988], ["Ga", 0.0017, 0.0048, 0.9985], ["Ga", 0.168, 0.337, 0.9972], ["Ga", 0.3344, 0.6697, 0.0081], ["Ga", 0.3376, 0.1727, 0.0006], ["Ga", 0.5056, 0.5064, 0.9984], ["Ga", 0.6744, 0.8375, 0.9979], ["Ga", 0.5028, 0.0113, 0.0002], ["Ga", 0.6707, 0.3413, 0.9999], ["Ga", 0.8372, 0.6723, 0.9988], ["Ga", 0.8351, 0.1713, 0.9997], ["N", 0.1685, 0.6741, 0.0132], ["N", 0.3375, 0.0071, 0.0147], ["N", 0.1688, 0.1724, 0.0129], ["N", 0.3357, 0.5023, 0.0134], ["N", 0.504, 0.8398, 0.0122], ["N", 0.5046, 0.3413, 0.0138], ["N", 0.6696, 0.671, 0.0132], ["N", 0.8345, 0.0042, 0.0136], ["N", 0.67, 0.1736, 0.0141], ["N", 0.8401, 0.5067, 0.0134], ["N", 0.0021, 0.8386, 0.0134], ["N", 0.0047, 0.3387, 0.0127], ["Ga", 0.1639, 0.6675, 0.0561], ["Ga", 0.3336, 0.001, 0.056], ["Ga", 0.1663, 0.167, 0.055], ["Ga", 0.3335, 0.4972, 0.0562], ["Ga", 0.5034, 0.8367, 0.0561], ["Ga", 0.501, 0.3344, 0.0556], ["Ga", 0.6674, 0.667, 0.0551], ["Ga", 0.834, 0.0007, 0.0553], ["Ga", 0.6677, 0.1683, 0.0557], ["Ga", 0.8341, 0.5011, 0.0552], ["Ga", 0.9997, 0.8341, 0.0552], ["Ga", 0.0009, 0.334, 0.055], ["N", 0.0, 0.5, 0.0697], ["N", 0.1667, 0.8333, 0.0697], ["N", 0.0, 0.0, 0.0697], ["N", 0.1667, 0.3333, 0.0697], ["N", 0.3333, 0.6667, 0.0697], ["N", 0.3333, 0.1667, 0.0697], ["N", 0.5, 0.5, 0.0697], ["N", 0.6667, 0.8333, 0.0697], ["N", 0.5, 0.0, 0.0697], ["N", 0.6667, 0.3333, 0.0697], ["N", 0.8333, 0.6667, 0.0697], ["N", 0.8333, 0.1667, 0.0697], ["Ga", 0.0, 0.5, 0.1118], ["Ga", 0.1667, 0.8333, 0.1118], ["Ga", 0.0, 0.0, 0.1118], ["Ga", 0.1667, 0.3333, 0.1118], ["Ga", 0.3333, 0.6667, 0.1118], ["Ga", 0.3333, 0.1667, 0.1118], ["Ga", 0.5, 0.5, 0.1118], ["Ga", 0.6667, 0.8333, 0.1118], ["Ga", 0.5, 0.0, 0.1118], ["Ga", 0.6667, 0.3333, 0.1118], ["Ga", 0.8333, 0.6667, 0.1118], ["Ga", 0.8333, 0.1667, 0.1118], ["N", 0.1667, 0.6667, 0.1256], ["N", 0.3333, 1.0, 0.1256], ["N", 0.1667, 0.1667, 0.1256], ["N", 0.3333, 0.5, 0.1256], ["N", 0.5, 0.8333, 0.1256], ["N", 0.5, 0.3333, 0.1256], ["N", 0.6667, 0.6667, 0.1256], ["N", 0.8333, 1.0, 0.1256], ["N", 0.6667, 0.1667, 0.1256], ["N", 0.8333, 0.5, 0.1256], ["N", 0.0, 0.8333, 0.1256], ["N", 1.0, 0.3333, 0.1256], ["Ga", 0.1667, 0.6667, 0.1677], ["Ga", 0.3333, 1.0, 0.1677], ["Ga", 0.1667, 0.1667, 0.1677], ["Ga", 0.3333, 0.5, 0.1677], ["Ga", 0.5, 0.8333, 0.1677], ["Ga", 0.5, 0.3333, 0.1677], ["Ga", 0.6667, 0.6667, 0.1677], ["Ga", 0.8333, 1.0, 0.1677], ["Ga", 0.6667, 0.1667, 0.1677], ["Ga", 0.8333, 0.5, 0.1677], ["Ga", 0.0, 0.8333, 0.1677], ["Ga", 1.0, 0.3333, 0.1677], ["N", 0.0, 0.5, 0.1815], ["N", 0.1667, 0.8333, 0.1815], ["N", 0.0, 0.0, 0.1815], ["N", 0.1667, 0.3333, 0.1815], ["N", 0.3333, 0.6667, 0.1815], ["N", 0.3333, 0.1667, 0.1815], ["N", 0.5, 0.5, 0.1815], ["N", 0.6667, 0.8333, 0.1815], ["N", 0.5, 0.0, 0.1815], ["N", 0.6667, 0.3333, 0.1815], ["N", 0.8333, 0.6667, 0.1815], ["N", 0.8333, 0.1667, 0.1815], ["Ga", 0.0, 0.5, 0.2236], ["Ga", 0.1667, 0.8333, 0.2236], ["Ga", 0.0, 0.0, 0.2236], ["Ga", 0.1667, 0.3333, 0.2236], ["Ga", 0.3333, 0.6667, 0.2236], ["Ga", 0.3333, 0.1667, 0.2236], ["Ga", 0.5, 0.5, 0.2236], ["Ga", 0.6667, 0.8333, 0.2236], ["Ga", 0.5, 0.0, 0.2236], ["Ga", 0.6667, 0.3333, 0.2236], ["Ga", 0.8333, 0.6667, 0.2236], ["Ga", 0.8333, 0.1667, 0.2236], ["N", 0.1667, 0.6667, 0.2374], ["N", 0.3333, 1.0, 0.2374], ["N", 0.1667, 0.1667, 0.2374], ["N", 0.3333, 0.5, 0.2374], ["N", 0.5, 0.8333, 0.2374], ["N", 0.5, 0.3333, 0.2374], ["N", 0.6667, 0.6667, 0.2374], ["N", 0.8333, 1.0, 0.2374], ["N", 0.6667, 0.1667, 0.2374], ["N", 0.8333, 0.5, 0.2374], ["N", 0.0, 0.8333, 0.2374], ["N", 1.0, 0.3333, 0.2374], ["H", 0.3333, 1.0, 0.2593], ["H", 0.1667, 0.1667, 0.2593], ["H", 0.3333, 0.5, 0.2593], ["H", 0.5, 0.8333, 0.2593], ["H", 0.6667, 0.6667, 0.2593], ["H", 0.6667, 0.1667, 0.2593], ["H", 0.8333, 0.5, 0.2593], ["H", 0.0, 0.8333, 0.2593], ["H", 1.0, 0.3333, 0.2593], ["O", 0.8517, 0.3728, 0.696], ["O", 0.4948, 0.5064, 0.9586], ["O", 0.1508, 0.8901, 0.7274], ["O", 0.4813, 0.0905, 0.6874], ["O", 0.8268, 0.9929, 0.7752], ["Pr", 0.5142, 0.8869, 0.6711], ["O", 0.8298, 0.3462, 0.8035], ["Sc", 0.7148, 0.4307, 0.8162], ["O", 0.5262, 0.7862, 0.765], ["O", 0.6711, 0.0269, 0.9102], ["O", 0.008, 0.9933, 0.6454], ["O", 0.4518, 0.9591, 0.841], ["O", 0.3083, 0.7512, 0.6976], ["Sc", 0.2316, 0.0012, 0.7634], ["O", 0.9014, 0.9444, 0.7183], ["O", 0.88, 0.6376, 0.9054], ["Sc", 0.7027, 0.8826, 0.7391], ["Sc", 0.4844, 0.265, 0.6661], ["Sc", 0.8539, 0.0354, 0.9339], ["O", 0.453, 0.4738, 0.7501], ["O", 0.6902, 0.0261, 0.7092], ["O", 0.1878, 0.5265, 0.8733], ["O", 0.5147, 0.1723, 0.9056], ["Sc", 0.0785, 0.7546, 0.8091], ["O", 0.2568, 0.0929, 0.8158], ["Sc", 0.8262, 0.5013, 0.6684], ["O", 0.5007, 0.7275, 0.8935], ["Sc", 0.3443, 0.3354, 0.9397], ["Pr", 0.2834, 0.772, 0.8687], ["O", 0.5851, 0.0503, 0.7879], ["Pr", 0.341, 0.1989, 0.8702], ["O", 0.8241, 0.2318, 0.7522], ["O", 0.8368, 0.6629, 0.6442], ["O", 0.5621, 0.4993, 0.8141], ["O", 0.2509, 0.3292, 0.8373], ["O", 0.8377, 0.6666, 0.9591], ["Sc", 0.4377, 0.0817, 0.8107], ["Pr", 0.003, 0.1853, 0.74], ["O", 0.4983, 0.4522, 0.6438], ["O", 0.3544, 0.9007, 0.6358], ["O", 0.0319, 0.8793, 0.7794], ["Sc", 0.8152, 0.1852, 0.6822], ["O", 0.532, 0.7586, 0.8282], ["Pr", 0.3619, 0.6265, 0.733], ["Sc", 0.7935, 0.1501, 0.7947], ["O", 0.7444, 0.7237, 0.7526], ["O", 0.8122, 0.4497, 0.8548], ["O", 0.5797, 0.726, 0.7014], ["O", 0.4347, 0.1718, 0.7678], ["Sc", 0.9454, 0.8122, 0.7371], ["O", 0.8725, 0.8829, 0.8372], ["O", 0.67, 0.3364, 0.6453], ["Pr", 0.9524, 0.4654, 0.761], ["Sc", 0.3484, 0.3123, 0.7219], ["Pr", 0.6629, 0.6443, 0.921], ["O", 0.8266, 0.8718, 0.9084], ["O", 0.5066, 0.0286, 0.9603], ["Sc", 0.8662, 0.6514, 0.8617], ["O", 0.0279, 0.2621, 0.7927], ["O", 0.1061, 0.5896, 0.8021], ["O", 0.3434, 0.6358, 0.6463], ["Pr", 0.687, 0.2152, 0.8696], ["O", 0.1905, 0.3574, 0.9574], ["O", 0.2044, 0.1833, 0.7547], ["O", 0.3113, 0.1474, 0.6418], ["O", 0.8255, 0.1707, 0.9604], ["O", 0.4093, 0.3986, 0.8987], ["O", 0.0844, 0.7697, 0.8517], ["O", 0.1242, 0.4523, 0.7334], ["O", 0.2586, 0.157, 0.6937], ["Pr", 0.1302, 0.4797, 0.6786], ["O", 0.3072, 0.8557, 0.9123], ["Pr", 0.0261, 0.8648, 0.9271], ["Sc", 0.6568, 0.5361, 0.7328], ["O", 0.6796, 0.6452, 0.8685], ["Pr", 0.4377, 0.5476, 0.858], ["Pr", 0.0394, 0.3978, 0.8329], ["O", 0.5407, 0.2523, 0.8363], ["Sc", 0.4637, 0.8507, 0.7993], ["O", 0.0197, 0.516, 0.9583], ["Pr", 0.7196, 0.9057, 0.8679], ["Pr", 0.0649, 0.3902, 0.9181], ["Sc", 0.8561, 0.5063, 0.9392], ["Pr", 0.0308, 0.0636, 0.8116], ["O", 0.7241, 0.4363, 0.7563], ["O", 0.0081, 0.2204, 0.6887], ["O", 0.6684, 0.8326, 0.9584], ["Sc", 0.6764, 0.189, 0.9371], ["O", 0.8202, 0.1364, 0.84], ["O", 0.1623, 0.341, 0.6419], ["O", 0.6307, 0.7834, 0.6439], ["O", 0.2199, 0.0682, 0.9076], ["O", 0.7564, 0.0971, 0.6444], ["Sc", 0.1414, 0.1796, 0.6633], ["Pr", 0.6117, 0.1996, 0.7355], ["Pr", 0.8181, 0.8231, 0.6728], ["O", 0.9853, 0.0031, 0.9596], ["O", 0.2906, 0.8811, 0.7896], ["Pr", 0.7123, 0.7332, 0.802], ["O", 0.8296, 0.3447, 0.9119], ["O", 0.6898, 0.3528, 0.9605], ["Sc", 0.4687, 0.582, 0.6663], ["O", 0.5444, 0.3633, 0.7057], ["O", 0.1903, 0.883, 0.9608], ["O", 0.8612, 0.6359, 0.813], ["O", 0.9791, 0.1748, 0.9054], ["O", 0.3269, 0.4515, 0.6956], ["Pr", 0.4855, 0.8324, 0.9339], ["Sc", 0.3516, 0.0401, 0.9337], ["Pr", 0.3631, 0.3286, 0.7934], ["O", 0.3555, 0.1895, 0.9614], ["O", 0.9907, 0.5163, 0.6453], ["O", 0.8397, 0.6507, 0.7047], ["Pr", 0.2483, 0.94, 0.6814]]}, "definitions": "The barrier for holes is the channel's valence edge less the insulator's, and that for electrons is the insulator's conduction edge less the channel's. By our own rule, the glass's valence edge passes over one filled level for every 20 anions, which in oxides usually puts it 0.2 to 0.7 eV under the highest, and with nitrogen can put it further. Its conduction edge passes over up to as many empty levels that are spread over fewer than ten atoms.", "run_times": ["r²SCAN and HSE06 on the channel's crystal in our DFT code (4 atoms): 11 s on 16 vCPUs (Intel Xeon).", "melt, quench and vibrations of the glass with PET-MAD, 6 runs (100 atoms): 1,137 to 1,873 s each on 4 vCPUs (AMD EPYC).", "r²SCAN relaxation of the glass in our DFT code, 6 runs (100 atoms): 217 to 840 s each on 16 vCPUs (Intel Xeon).", "levels of the glass in our DFT code, once with HSE06 and twice with dielectric-dependent PBE0, 6 runs (100 atoms): 319 to 1,586 s each on 16 vCPUs (Intel Xeon).", "melt and quench of the insulator on the channel with PET-MAD, 10 runs (282 atoms): 1,145 to 1,337 s each on 16 vCPUs (AMD EPYC).", "r²SCAN relaxation of the stack in our DFT code, 10 runs (372 atoms): 489 to 1,233 s each on 16 vCPUs (Intel Xeon)."]}